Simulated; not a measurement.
{"formula": "KClO4", "space_group": "Pnma", "property": "relaxed structure and ground state", "method": {"name": "BLYP", "program": "dft", "in_general": "The crystal is relaxed with density functional theory in a plane-wave PAW code, using BLYP, a GGA functional, with spin. DFT starts from a learned potential's guess (PET-MAD or PET-OMat) where that lies near the starting structure, and from the starting structure too where the guess goes far. A few collinear magnetic orders are tried wherever a moment survives, and the relaxation keeps the starting symmetry unless such an order lowers it. All this is at 0 K, for perfectly ordered crystals, without zero-point energy, spin–orbit coupling, a Hubbard U or long-range dispersion forces."}, "structure": {"cell": {"a": 9.186, "b": 5.934, "c": 7.54}, "sites": [["K", "4c", 0.1825, 0.25, 0.1606], ["Cl", "4c", 0.0655, 0.25, 0.6881], ["O", "4c", 0.183, 0.25, 0.5547], ["O", "4c", 0.4224, 0.25, 0.8981], ["O", "8d", 0.0798, 0.0467, 0.8019]], "relaxed_in": "BLYP", "starting_structure": "a measured one from the Crystallography Open Database", "before_relaxation": {"space_group": "Pnma", "cell": {"a": 8.768, "b": 5.624, "c": 7.204}, "sites": [["K", "4c", 0.1804, 0.25, 0.1614], ["Cl", "4c", 0.0695, 0.25, 0.6884], ["O", "4c", 0.194, 0.25, 0.5571], ["O", "4c", 0.4254, 0.25, 0.9061], ["O", "8d", 0.0809, 0.0406, 0.8056]]}}, "values": {"volume_Å3_per_atom": 17.12, "density_g_per_cm3": 2.24, "formation_energy_eV_per_atom": -0.501, "band_gap_eV": 5.26, "least_direct_gap_eV": 5.29, "magnetic_order": "none"}, "measured": ["Measured at 120 K: a = 8.768 Å, b = 5.624 Å and c = 7.204 Å (Marabello et al., Acta Crystallographica A, 2004; COD 9011079). The relaxed volume is 15.7% larger. In the measured cell, the relaxed fractional coordinates put every atom within 0.10 Å of its measured place."], "notes_on_the_results": {"notes": ["Relaxed KClO₄: space group Pnma, 24 atoms in the primitive cell, 17.12 Å³ per atom, 2.24 g/cm³", "Neighbours: K has 10 O at 2.96 to 3.31 Å [2 more O at 3.60 Å]. Cl has 4 O (1 at 1.47, 1 at 1.48 and 2 at 1.49 Å). O1 has 1 Cl at 1.48 Å and 3 K (1 at 2.97 and 2 at 3.31 Å). O2 has 1 Cl at 1.47 Å and 1 K at 2.96 Å. O3 has 1 Cl at 1.49 Å and 3 K (2 at 3.00 and 1 at 3.11 Å).", "Formation energy: −0.501 eV per atom, from bcc K (space group Im-3m), Cl₂ molecules and O₂ molecules.", "Magnetism: no moments survive from a start with parallel spins.", "Band gap (BLYP): 5.26 eV, indirect, from a point near k = (0, 0, 0.33) to Γ. At their nearest, the two edges' k-points lie 0.28 Å⁻¹ apart. The least direct gap is 5.29 eV, at Γ. Here k is in the reciprocal axes of the conventional cell."]}, "run_times": {"this_calculation": ["BLYP single point, 2 runs (24 atoms): 14 s (96 k-points) and 75 s (24 k-points, spin-polarised) on 4 vCPUs.", "BLYP relaxation (24 atoms, 24 k-points, 9 steps): 23 s on 4 vCPUs (AMD EPYC).", "BLYP single point with band energies (24 atoms, 24 k-points, bands at 57 k-points): 11 s on 16 vCPUs (AMD EPYC).", "BLYP single point with band energies (24 atoms, 24 k-points, bands at 22 k-points): 22 s on 4 vCPUs (Intel Xeon).", "Together these used 12 vCPU-minutes."]}}